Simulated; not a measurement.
{"formula": "Ni2TiGa", "space_group": "Fm-3m", "property": "surface energy and work function", "of": {"face": "(1 0 0)", "termination": "half a plane of Ni, with TiGa at 1.46 Å beneath it as cut"}, "method": {"name": "r²SCAN on a slab", "program": "dft", "known_error": "In our r²SCAN tests, work functions were 0.2 eV too low on average and up to 0.7 (37 faces of 16 crystals), and five elements' mean surface energies within 21% of measurement; compounds' are untested."}, "notes": ["The slab has no spin, so any moment that Ni would take up at the face is left out.", "The surface stress is rough: in our test on one face of a metal, it went from 0.8 to 1.9 N/m with the mesh and the thickness.", "The cut leaves half of one plane on each side, and a face that ends in a whole plane can have very different values.", "The cut breaks 23.5 Ni–Ga (2.53 Å), 23.5 Ni–Ni (2.92 Å), 23.5 Ni–Ti (2.53 Å) and 11.8 Ti–Ga (2.92 Å) bonds per nm², for the two new faces together.", "The slab is bare and stoichiometric. A learned potential (PET-OMat) chose its cut and starting positions, from which r²SCAN relaxed it. A reconstruction may have been missed, and no other thickness was tried."], "values": {"surface_energy_J_per_m2": 2.46, "work_function_eV": 4.41, "tensile_surface_stress_averaged_over_directions_N_per_m": 2.5, "outer_atoms_move_out_from_slab_middle_A": {"Ni": -0.21}}, "structure": {"cell": {"a": 5.833}, "sites": [["Ni", "8c", 0.25, 0.25, 0.25], ["Ti", "4a", 0, 0, 0], ["Ga", "4b", 0.5, 0.5, 0.5]], "relaxed_in": "r²SCAN", "starting_structure": "a measured one from the Crystallography Open Database", "slab": {"atoms": 40, "thickness_A": 14.6, "surface_cell": {"a": 4.12, "b": 8.25, "gamma": 90.0}}}, "ground_state": {"method": "r²SCAN", "program": "dft", "energy_above_hull_meV_per_atom": 0, "magnetic_order": "none"}, "notes_on_the_results": {"notes": ["Another cut of this face gives 2.35 J/m², as the mean of its two sides."]}, "run_times": {"this_property": ["The learned potential PET-OMat, first guess at the structure, which DFT may not use (4 atoms): 7 s on 4 vCPUs (Intel Xeon).", "The learned potential PET-OMat, screening and relaxations of candidate slabs, 3 runs (at most 112 atoms): from 31 s (1 face) to 78 s (7 faces) on 16 vCPUs (AMD EPYC), summing to 2.4 min.", "r²SCAN relaxation in a fixed cell, 6 runs (cell with vacuum): from 19 s (20 atoms, 81 k-points, 4 steps) to 1.8 min (40 atoms, 54 k-points, 5 steps) on 16 vCPUs, summing to 4.6 min.", "r²SCAN single point, 4 runs: from 27 s (4 atoms, 3,920 k-points) to 2.6 min (28 atoms, 140 k-points, cell with vacuum) on 4 vCPUs, summing to 4.9 min.", "r²SCAN single point, 7 runs: from 21 s (20 atoms, 196 k-points, cell with vacuum) to 3.2 min (40 atoms, 112 k-points, cell with vacuum) on 16 vCPUs (AMD EPYC), summing to 7.4 min.", "Together these used 4.2 vCPU-hours.", "These runs were for 6 cuts of its faces together."]}}